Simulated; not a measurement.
{"formula": "GdNiSb2", "space_group": "P4/nmm", "property": "electric field gradients and quadrupole couplings", "method": {"name": "r²SCAN", "program": "our DFT code", "known_error": "In our tests on 74 crystals, none a known magnet or with a U, 83 quadrupole couplings lay typically 10% from the measured ones, but small ones can be far off, and in four salts with nearly degenerate d orbitals Fe's Mössbauer splittings were mostly 1.6 to 3 times too large."}, "notes": ["The gradients are for atoms at rest. Vzz is the tensor's principal value of largest size. A coupling is the size of eQVzz/h, for the isotope's tabulated quadrupole moment Q (Stone, IAEA, INDC(NDS)-0833, 2021). A site's number counts its element's sites in the structure's order.", "Spin–orbit coupling is left out, which can move the gradients at and beside Gd and Sb. In our tests it moved some heavy elements' by next to nothing, and Bi's in Bi₂Se₃ by over half.", "The gradient at Ni is less sure than the known error says. In our repeats of gradients over 0.3 × 10²¹ V/m² that passed our other checks, our DFT code's and VASP's sizes differed by over a quarter at 17 of 48 sites of Ni and 12 of 44 of Ir, against 4% of all others.", "The gradient at Gd is less sure than the known error says: in our tests on three metals, Gd's was 0.4 to 1.6 times the measured one.", "The gradients are those of the magnetic state, whose order, uneven filling of the orbitals or slight distortion can give a site a gradient or an asymmetry that the structure's symmetry forbids. Where it makes a site's atoms differ, the largest is given. An NQR line leaves out the hyperfine field of that order, which would split it.", "The remaining notes are on the crystal's structure and ground state.", "r²SCAN can choose the wrong magnetic order in a metal."], "caution": "Some of these results are doubtful; see the notes after them.", "values": {"sites": {"Gd": {"Vzz_1e21_V_per_m2": -3.71, "asymmetry": 0.0, "isotope": "155Gd", "quadrupole_coupling_size_MHz": 114, "highest_NQR_line_MHz": 56.9}, "Ni": {"Vzz_1e21_V_per_m2": 1.08, "asymmetry": 0.0, "isotope": "61Ni", "quadrupole_coupling_size_MHz": 4.23, "highest_NQR_line_MHz": 2.12}, "Sb1": {"Vzz_1e21_V_per_m2": -34.6, "asymmetry": 0.0, "Vzz_axis": "along c", "isotope": "121Sb", "quadrupole_coupling_size_MHz": 455, "highest_NQR_line_MHz": 136}, "Sb2": {"Vzz_1e21_V_per_m2": 5.2, "asymmetry": 0.0, "Vzz_axis": "along c", "isotope": "121Sb", "quadrupole_coupling_size_MHz": 68.2, "highest_NQR_line_MHz": 20.5}}}, "structure": {"origin_choice": 2, "cell": {"a": 4.348, "c": 9.557}, "sites": [["Gd", "2c", 0.25, 0.25, 0.2396], ["Ni", "2a", 0.75, 0.25, 0], ["Sb", "2b", 0.75, 0.25, 0.5], ["Sb", "2c", 0.25, 0.25, 0.8646]], "relaxed_in": "r²SCAN", "starting_structure": "a calculated one from the Open Quantum Materials Database"}, "ground_state": {"method": "r²SCAN", "program": "our DFT code", "energy_above_hull_meV_per_atom": 54, "magnetic_order": "antiferromagnetic"}, "notes_on_the_results": {"notes": ["By Löwdin's projections, Sb1's p orbital along the axis of Vzz holds 1.38 electrons, and the two across it 1.01 each on average; Sb2's p orbital along the axis of Vzz holds 1.23 electrons, and the two across it 1.26 each on average. These counts move charge from anions to cations, so they compare only between sites with like neighbours, and to about 0.03 electron. In our tests such counts followed large changes of a gradient, but not always those of about 10%.", "At Gd and Ni, a coarser mesh of k-points may change the gradient by up to a quarter, or by 0.04 × 10²¹ V/m² where it is small."]}, "run_times": {"this_property": ["Our DFT code, r²SCAN single point with electric field gradients, 2 runs (8 atoms, spin-polarised): 53 s (1,024 k-points) and 1.9 min (2,250 k-points) on 16 vCPUs (AMD EPYC).", "Our DFT code, r²SCAN single point (8 atoms, 486 k-points, spin-polarised): 2.0 min on 4 vCPUs (AMD EPYC).", "Together these used 52 vCPU-minutes."]}}